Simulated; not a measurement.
{"film": "amorphous In–Ga–Zn oxide (In:Ga:Zn = 1:3:2)", "defect": "an oxygen vacancy", "method": "Plane-wave PAW DFT in VASP 6.6.1, with the potentials In_d, Ga_d_GW, Zn, O and H, at 450 eV, in a periodic amorphous cell of about 72 metal atoms, made self-consistent at the one k-point (¼, ¼, ¼). Each run begins with a rough one in PBEsol, which in a charged cell gives a BRMIX warning, as it starts from neutral atoms. Every run is a single point at a structure that r²SCAN relaxed in our DFT code, in a cell that a learned potential had quenched. A defect's structure is a minimum from a search about one site. It needn't be the lowest there, nor its charge the stable one. The cell has one defect for about 100 O, and a uniform background cancels any charge. Its O are matched to the perfect film's by the least movement, which also names any vacant site, and a distance from the defect is from the nearest of that site and its H. r²SCAN and LAK are meta-GGAs, and HSE06 is a screened hybrid. A shift is a core electron's binding energy, as XPS sees it, less its element's mean in the perfect cell. An initial-state shift has no hole, and is that of the depth of r²SCAN's 1s level, for the metals too. A shift with the hole comes from the cost in total energy of taking an electron from one atom's O 1s, In 3d, Ga 2p or Zn 2p shell and out of the cell, while the valence electrons relax, without spin, and the atoms and the other core electrons are held. That cost less the 1s level's depth is set against its mean over eight O, or two atoms of that metal, drawn at random from the perfect cell, and the difference is added to the initial-state shift. A defect's cell is aligned with the perfect one on the levels of the half of the atoms that lie furthest from the defect. The atoms described are any hydroxyl's O, the nearest metal to any H on metal and, where electrons are trapped, the nearby metal or pair of metals whose spheres gain most s electrons in r²SCAN. Beside an H, those must also match the metals that hold the electrons in our DFT code. If that leaves no O or no metal, the most changed one is added, which is that within 4 Å whose 1s level the defect moves most, up or down. In, Ga and Zn count as bonded to O within 2.65, 2.35 and 2.5 Å, and to H within 2.45, 2.2 and 2.25, and H to O within 1.3.", "film's_making": "The film is modelled by 8 cubic, periodic and stoichiometric cells of 168 atoms, with no surface and no hydrogen of their own. A learned potential cooled each from a melt, at 10 K/ps from 1,900 to 700 K, at no pressure. r²SCAN relaxed the cells to zero pressure, though a cube keeps a shear stress of about 1 GPa, and aged them: it put a vacancy (neutral, and +2) or a proton at each O, or a hydride beside each metal atom, relaxed, undid that and relaxed again, and kept any form that was over 0.04 eV lower with no O–O or metal–metal bond. A wider search can still find lower ones. A sputtered or ALD film isn't made so, and its structure may differ.", "known_errors": "An initial-state shift can have the wrong sign beside a defect: in our first 450 or so defects, r²SCAN's hole added 0.4 to 1.0 eV at a hydroxyl, and took 0.3 to 1.0 eV from a metal with trapped electrons, 0.2 ± 0.1 from a hydride's metal and 0.1 ± 0.2 from an O beside a vacancy. Beside a charged defect that was alone, with no free carriers, the shifts would be roughly 0.2 eV higher for each positive charge and lower for each negative one, which can be 100% of them, and that isn't added. The few drawn atoms leave the zero of the shifts with a hole unsure by about 0.04 eV, or 8% of a shift of 0.5 eV. In five defects' cells, a cutoff of 600 eV or four k-points moved r²SCAN's shifts by at most 0.01 eV, or 2% of their mean size. Between gases, such shifts were within about 5% of those of PySCF with all electrons, though each metal had only two or three gases. No larger cell was tried, and no second code has repeated a film.", "lab_check": "Against hydroxyls' measured O 1s shifts in eight crystalline hydroxides and oxyhydroxides, r²SCAN's were 14% (0.16 eV) off on average, mostly too small, which passes our bar of 25%. LAK's and HSE06's were 12% off. In amorphous InGaZnO₄, ZnGa₂O₄ and ZnAl₂O₄, seven separations of O 1s from a metal's line, less the same in that metal's own oxide, were 92% (0.23 eV) off in r²SCAN, which misses that bar, though the sources themselves scatter by 0.1 to 0.3 eV. The shifts of metal–metal bonds in GaSe and InSe had the right sign and were 33% too small, but are too few for a test. No shift at a vacancy or a hydride was checked.", "series": "XPS shifts: oxygen vacancies in amorphous In–Ga–Zn oxide (In:Ga:Zn = 1:3:2)", "cell": {"name": "cell 7, site 155", "atoms_with_no_defect": "In12 Ga36 Zn24 O96", "side_Å": 12.93, "film's_density_g/cm³": 5.48}, "charge": "+2", "metals_about_the_vacant_site_in_the_perfect_film": "Ga3Zn", "atoms_within_4_Å_of_the_defect_or_described_below,_by_their_numbers_in_this_cell,_xyz_in_Å": "the vacant site: 0.00 0.00 0.00; O 141: -1.75 1.02 0.44; Ga 31: -0.76 1.67 -0.97; O 94: 1.12 1.45 -1.18; Ga 34: -1.46 -0.29 1.77; Ga 12: -0.54 -2.20 -0.58; Zn 68: 2.21 -0.14 -0.79; O 152: 1.25 -1.92 -0.75; O 79: -1.68 -1.85 0.86; O 92: 0.13 -0.36 2.70; O 163: -1.53 -1.38 -1.94; O 119: 2.60 -0.74 1.08; Ga 40: 1.87 0.54 2.30; Zn 71: 1.47 2.93 0.28; O 127: -0.44 3.33 -0.21; O 147: -1.09 1.74 -2.75; Ga 30: 2.25 -2.63 0.88; O 131: 2.82 1.87 1.18; O 99: 0.93 2.07 2.81; O 150: 0.73 -3.17 1.78", "about_this_form": ["A wider search in r²SCAN has since found a lower form at this site and charge."], "atoms": [{"line": "O 1s of atom 94", "is": "the most changed O within 4 Å", "neighbours_(and_how_many_O_each_metal_has)": "Ga at 1.91 Å (4 O), Zn at 1.96 Å (4 O), Zn at 2.11 Å (4 O), In at 2.20 Å (5 O)", "from_the_defect_Å": 2.18, "in_the_perfect_film": "Zn at 1.98 Å (4 O), Zn at 2.02 Å (5 O), Ga at 2.03 Å (5 O), In at 2.07 Å (4 O)", "moved_from_there_Å": 0.44, "initial-state_shift_in_r²SCAN_eV": 0.89, "of_which_the_change_from_the_perfect_film_eV": 0.92, "shift_with_the_hole_eV": {"r²SCAN": 0.67, "LAK": 0.67, "HSE06": 0.71}}, {"line": "Ga 2p of atom 31", "is": "the most changed metal within 4 Å", "neighbours": "O at 1.80, 1.85, 1.85 and 1.91 Å; nearest metal Zn at 2.85 Å", "from_the_defect_Å": 2.08, "in_the_perfect_film": "O at 1.84, 1.88, 1.90, 2.03 and 2.09 Å; nearest metal Zn at 2.81 Å", "moved_from_there_Å": 0.25, "initial-state_shift_in_r²SCAN_eV": 0.77, "of_which_the_change_from_the_perfect_film_eV": 0.7, "shift_with_the_hole_eV": {"r²SCAN": 0.68, "LAK": 0.7, "HSE06": 0.73}}], "other_atoms_within_4_Å": {"columns": "the atom (and its neighbours), its distance from the defect in Å, its initial-state shift in r²SCAN, and the change in that from the perfect film, in eV", "rows": ["O 141 (InGa2, was InGa2Zn) 2.08 1.23 0.60", "Ga 34 (4 O, was 5 O) 2.31 0.43 0.43", "Ga 12 (4 O, was 5 O) 2.34 0.46 0.45", "Zn 68 (4 O, was 5 O) 2.35 0.25 0.30", "O 152 (Ga2Zn, was Ga3Zn) 2.42 0.27 0.32", "O 79 (Ga2Zn) 2.64 0.47 0.62", "O 92 (Ga2Zn2) 2.72 0.94 0.53", "O 163 (InGa2) 2.83 0.58 0.33", "O 119 (InGa2Zn) 2.91 0.50 0.21", "Ga 40 (5 O) 3.01 0.31 0.20", "Zn 71 (4 O) 3.29 0.69 0.30", "O 127 (Ga2Zn2) 3.36 0.60 0.60", "O 147 (In2Ga2, was InGa2) 3.43 0.47 0.48", "Ga 30 (5 O) 3.57 0.17 0.13", "O 131 (InGa2Zn) 3.58 -0.07 0.07", "O 99 (InGaZn) 3.61 -0.16 0.41", "O 150 (Ga2Zn) 3.71 0.17 0.15"]}, "initial-state_shifts_in_r²SCAN_of_the_cell's_95_O": {"mean_change_from_the_perfect_film_of_the_12_within_4_Å_eV": 0.44, "greatest_eV": {"here": 1.23, "at_the_same_sites_in_the_perfect_film": 0.91}, "number_over_+0.8_eV": {"here": 5, "at_the_same_sites_in_the_perfect_film": 1}}, "rough_addition_to_the_shifts_beside_the_defect_if_it_were_alone,_with_no_background_or_free_carriers,_as_a_point_charge_in_the_film's_calculated_static_permittivity_eV": 0.46, "mean_seconds_for_one_hole_on_16_vCPUs,_with_the_last_two_starting_from_r²SCAN's_orbitals": {"the start in PBEsol": 263, "r²SCAN": 440, "LAK": 438, "HSE06": 2597}, "run_times": ["r²SCAN ground state, with core levels and field gradients, in VASP, 2 runs (167 to 168 atoms): 778 to 836 s each on 16 vCPUs (AMD EPYC, Intel Xeon).", "single points with a core hole in r²SCAN, then LAK, then HSE06, in VASP, 2 runs (167 atoms): 3,112 to 4,368 s each on 16 vCPUs (AMD EPYC, Intel Xeon).", "LAK ground state, with core levels and field gradients, in VASP (167 atoms): 792 s on 16 vCPUs (AMD EPYC).", "HSE06 ground state, with core levels and field gradients, in VASP (167 atoms): 3,208 s on 16 vCPUs (AMD EPYC)."]}